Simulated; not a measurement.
{"fragment": "Ti(CH3)Cp", "formula": "TiC6H8", "abbreviations": {"Cp": "cyclopentadienyl, C5H5"}, "face": "C54-TiSi₂(111)", "about": "Part of a network of reactions for the thermal atomic layer deposition of TiSi2 on itself. The slab was cut from the crystal at rev-vdW-DF2's lattice (a = 4.805, b = 8.267, c = 8.541 Å), and is 6.9 Å thick, with its lowest 42% of atoms held and Si outermost. In rev-vdW-DF2 it had the lowest surface energy of 26 endings of 9 low-index faces that aren't polar, each in its smallest cell, at chemical potentials midway between those of the film's equilibria with its two neighbouring solids. In rev-vdW-DF2's tests of this slab with Cl, CO and an adatom, a finer k-mesh than the energies' moved an energy of adsorption by up to 0.01 eV (1.1%), a wider cell (where the site was the same) by 0.006 eV (0.5%), and more held layers by 0.04 eV (3.5%), where the percentages are of those energies' mean size. The film is taken to be this form of the crystal, though it may grow in another, or be amorphous.", "method": "Plane-wave PAW DFT. rev-vdW-DF2 made the structures and vibrations, from starts that learned potentials proposed, and r²SCAN+rVV10, optB88-vdW and RPBE are single points on those structures. optB88-vdW is close kin to rev-vdW-DF2, so their agreement shows little, and RPBE has no dispersion, so it binds large fragments too weakly. A star marks what is adsorbed. Each fragment is alone in its cell on a clean face, where a film that grows is crowded and rough. Energies are electronic, with no zero-point energy unless they say so. The slab is Ti24Si48, with its lowest 30 atoms held, in a cell of 1.36 nm² by 25 Å, with a dipole correction. Its k-mesh is 2×2 shifted for structures and 3×3 for energies, which are extrapolated from a Gaussian smearing of 0.2 eV. Each energy had a search for lower electronic states. rev-vdW-DF2's also tested for a magnet, and the other methods have spin only where it found one. Free molecules and solids were relaxed in rev-vdW-DF2 too, in cells and meshes of their own, and each method has one cutoff for them and the slab. Atoms count as bonded within 1.22 times the sum of their covalent radii plus 0.1 Å, and hollows of different stacking aren't told apart. Wavenumbers are with the slab held still, so by the reduced mass the stretch of a bond to one of its atoms is too low, by up to about half where that atom is much the lighter.", "search": "The learned potential PET-MAD relaxed 112 starts, which were made by docking it at random sites. It then tried 96 changes to the lowest. Another learned potential relaxed 144 more starts. DFT relaxed 5 of the proposed structures.", "known_errors": ["Against 9 binding energies of H, O and small molecules on Ru, Rh and Ir, derived from measurements, the mean absolute error was 0.33 eV (29% of the mean size) in rev-vdW-DF2, 0.49 (43%) in r²SCAN+rVV10, 0.33 (29%) in optB88-vdW and 0.29 (25%) in RPBE. In rev-vdW-DF2, all of them were too strong. RPBE's error is mostly that of NH₃ and two alkanes, which it binds too weakly or not at all. In rev-vdW-DF2, 7 differences between them of over 0.2 eV (0.61 on average) were 25% off, and 100% had the right sign. So rev-vdW-DF2 missed our pass mark (0.2 eV and 25%, with differences under 50% off and 85% right in sign). Trends between faces are barely tested. No measured case had a halogen, a precursor or a large ligand, or was on Mo or a compound.", "In all 26 whole reactions that were checked against tabulated enthalpies (of metal halides, carbonyls and RuO₄), all four methods put the way from the gaseous precursor to the film too far uphill, by a mean 1.6 to 1.9 eV a molecule (47% to 57% of the mean size). Their spread doesn't show this error, and how it's shared among the steps is unknown.", "A random 75 early fragments were searched again, about three times as hard and from another seed. In rev-vdW-DF2 that found a state over 0.1 eV lower (3% of a mean formation energy) in 6 of them, by at most 0.8 eV. The larger ones among them had had about 50 to 65 starts on PET-MAD, where later ones have 112."], "first_starts_that_became_something_else_on_PET-MAD": {"Ti(Cp)* + CH3*": 15, "TiH(cyclo[CCHCHCHCH])(CH3)*": 1, "Ti(cyclo[CCHCHCHCH])(CH3)* + H*": 1}, "formation_energy_eV": {"reaction": "Ti(solid) + 6 CH4(g) → Ti(CH3)(Cp)* + 8 H2(g)", "rev-vdW-DF2": 4.54, "r²SCAN+rVV10": 5.16, "optB88-vdW": 4.51, "RPBE": 6.35, "range": "1.84 eV, 36% of their mean size (0.65 eV without RPBE)", "signs": "agree"}, "in_rev-vdW-DF2": {"bonded": "Ti to 4 Si and 1 Ti; C to 1 Ti; H to 1 Ti", "bonds_to_the_slab_Å": {"Ti1–Si(s)": [2.65, 2.81, 2.94, 2.96], "Ti1–Ti(s)": [2.92], "C2–Ti(s)": [2.59], "H4–Ti(s)": [2.0]}, "own_bonds_Å": {"Ti1–C2": 2.28, "Ti1–C6": 2.4, "Ti1–C8": 2.42, "C6–C8": 1.42, "Ti1–C10": 2.42, "C8–C10": 1.42, "Ti1–C12": 2.38, "C10–C12": 1.42, "Ti1–C14": 2.39, "C6–C14": 1.42, "C12–C14": 1.42}, "bader_charge_e": 0.41, "bader_charges_e": {"Ti1": 1.38, "C2": -0.46, "C6": -0.15, "C8": -0.14, "C10": -0.15, "C12": -0.15, "C14": -0.11}, "work_function_eV": {"clean": 4.68, "with_it": 4.18}, "d_band_centre_of_the_bonded_atoms_when_clean_eV": 1.08, "largest_move_of_a_slab_atom_Å": 0.22, "wavenumbers_cm-1": "58 67 74 118 124 151 171 288 296 308 358 373 415 568 590 593 719 782 788 811 824 828 881 913 1002 1009 1052 1055 1122 1249 1260 1306 1357 1363 1424 1425 1432 2529 2912 2992 3125 3134 3141 3148 3164", "poses_and_their_eV_above_it_on_the_structures_mesh": [["Ti to 4 Si and 1 Ti; C to 1 Ti; H to 1 Ti", 0.0], ["Ti to 4 Si and 2 Ti; C to 1 Ti; H to 1 Ti", 0.08], ["Ti to 3 Si and 1 Ti; C to 1 Si", 0.12]], "structure_Å": "Ti1 0.00 0.00 1.05; C2 -2.07 -0.76 1.63; H3 -2.48 -0.03 2.35; H4 -3.02 -1.05 1.07; H5 -1.85 -1.71 2.15; C6 0.98 -0.79 3.10; H7 1.10 -1.86 3.28; C8 1.94 0.06 2.50; H9 2.92 -0.23 2.14; C10 1.40 1.38 2.46; H11 1.91 2.27 2.10; C12 0.10 1.33 3.03; H13 -0.57 2.18 3.16; C14 -0.15 0.00 3.44; H15 -1.04 -0.36 3.94; Ti(s) 0.11 0.05 -1.87; Si(s) -0.89 -2.20 -0.72; Si(s) 1.85 1.59 -0.60; Si(s) 1.36 -2.25 0.06; Si(s) -1.74 1.71 0.02; Ti(s) -2.78 -0.61 -0.86"}, "run_times": ["a search for a fragment's poses with the learned potential PET-MAD (87 atoms): 525 s on 16 vCPUs (AMD EPYC).", "relaxations with a learned potential, and not DFT (87 atoms): 36 s on one shared H100.", "rev-vdW-DF2 relaxation of a slab, 6 runs (72 to 87 atoms): 25 to 714 s each on 16 vCPUs (AMD EPYC).", "rev-vdW-DF2 single point on a slab, with a search for lower electronic states, 4 runs (72 to 87 atoms): 14 to 820 s each on 16 vCPUs (AMD EPYC, Intel Xeon).", "r²SCAN+rVV10 single point on a slab, with a search for lower electronic states, 2 runs (72 to 87 atoms): 85 to 310 s each on 16 vCPUs (AMD EPYC, Intel Xeon).", "optB88-vdW single point on a slab, with a search for lower electronic states, 2 runs (72 to 87 atoms): 27 to 105 s each on 16 vCPUs (AMD EPYC, Intel Xeon).", "RPBE single point on a slab, with a search for lower electronic states, 2 runs (72 to 87 atoms): 19 to 29 s each on 16 vCPUs (AMD EPYC).", "rev-vdW-DF2 force constants of an adsorbate by finite differences in the DFT code, 3 runs (87 atoms): 398 to 891 s each on 16 vCPUs (AMD EPYC, Intel Xeon)."]}